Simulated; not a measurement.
{"formula": "KCu2VSe4", "space_group": "Ama2", "property": "electronic permittivity and Born charges", "method": {"name": "HSE06 perturbation theory, with the ions held, on the structure from r²SCAN", "program": "dft", "known_error": "In our tests of HSE06 on 19 crystals without moments, the electronic permittivity was typically 2% from the measured one, and at worst 35% too low."}, "notes": ["The indices and the reflectance, at normal incidence, hold well below the gap and above the vibrations, and the polarisability is by Clausius and Mossotti's relation. A single permittivity is a mean over directions, and the single index and the reflectance follow from the mean electronic permittivity. The principal indices are listed lowest first, and the birefringence is their spread.", "Tensors have x along a and y in the plane of a and b, and a Born tensor is that of the atom at its site's listed position, with a row for each direction of the field. An element's sites are numbered in the structure's order.", "The structure's stability wasn't tested in HSE06.", "The remaining notes are on the crystal's structure and ground state.", "r²SCAN puts Cu's and Ag's filled d levels too high, so such a compound's gap is typically 0.6 to 1.1 eV too narrow, and can close."], "caution": "Some of these results are doubtful; see the notes after them.", "structure": {"cell": {"a": 7.625, "b": 18.706, "c": 5.566}, "sites": [["K", "4b", 0.25, 0.1846, 0], ["Cu", "4a", 0, 0, 0.2528], ["Cu", "4b", 0.25, 0.3921, 0.2358], ["V", "4b", 0.25, 0.3921, 0.7364], ["Se", "4b", 0.25, 0.2918, 0.5017], ["Se", "4b", 0.25, 0.4951, 0.4926], ["Se", "8c", -0.0007, 0.1092, 0.4746]], "relaxed_in": "r²SCAN", "starting_structure": "a measured one from the Crystallography Open Database"}, "values": {"electronic_permittivity": 5.76, "refractive_index": 2.4, "principal_refractive_indices": [2.307, 2.357, 2.529], "birefringence": 0.221, "reflectance_below_the_gap": 0.169, "electronic_polarisability_Å3_per_formula_unit": 29.1, "electronic_permittivity_tensor": [[5.56, 0, 0], [0, 5.32, 0], [0, 0, 6.39]], "born_charges_e": [{"site": "K", "mean": 1.51, "tensor": [[1.5, 0, 0], [0, 1.71, -0.02], [0, 0.02, 1.32]]}, {"site": "Cu1", "mean": 0.17, "tensor": [[0.13, 0.1, 0], [0.04, 0.08, 0], [0, 0, 0.32]]}, {"site": "Cu2", "mean": 0.17, "tensor": [[0.25, 0, 0], [0, 0.25, -0.03], [0, -0.04, 0.02]]}, {"site": "V", "mean": 1.82, "tensor": [[1.54, 0, 0], [0, 1.42, 0.5], [0, 0.78, 2.5]]}, {"site": "Se1", "mean": -1.26, "tensor": [[-0.23, 0, 0], [0, -2.09, -0.85], [0, -1.59, -1.46]]}, {"site": "Se2", "mean": -0.59, "tensor": [[0.04, 0, 0], [0, -1.19, 0.71], [0, 0.94, -0.62]]}, {"site": "Se3", "mean": -0.92, "tensor": [[-1.62, -0.19, -0.75], [0.05, -0.09, -0.06], [-1.22, -0.26, -1.04]]}]}, "ground_state": {"method": "r²SCAN", "program": "dft", "energy_above_hull_meV_per_atom": 0, "magnetic_order": "none"}, "notes_on_the_results": {"notes": ["Where the gap without exact exchange is narrow or closed, as it is here, HSE06's electronic permittivity can be far off."]}, "run_times": {"this_property": ["HSE06 single point (16 atoms, 24 k-points): 58 s on 16 vCPUs (Intel Xeon).", "HSE06 DFPT permittivity and Born charges with their ground state (16 atoms, 24 k-points, further k-points of its own for the field's response): 3.0 min on 32 vCPUs (Intel Xeon).", "Together these used 1.9 vCPU-hours."]}}